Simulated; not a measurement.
{"formula": "BaZnOTe", "space_group": "P6_3mc", "property": "electronic permittivity and Born charges", "method": {"name": "HSE06 perturbation theory, with the ions held, on the structure from r²SCAN+rVV10", "program": "dft", "known_error": "In our tests of HSE06 on 19 crystals without moments, the electronic permittivity was typically 2% from the measured one, and at worst 35% too low."}, "notes": ["The indices and the reflectance, at normal incidence, hold well below the gap and above the vibrations, and the polarisability is by Clausius and Mossotti's relation. A single permittivity is a mean over directions, and the single index and the reflectance follow from the mean electronic permittivity. The principal indices are listed lowest first, and the birefringence is their spread.", "Tensors have x along a and y in the plane of a and b, and a Born tensor is that of the atom at its site's listed position, with a row for each direction of the field.", "The structure's stability wasn't tested in HSE06.", "The values leave out spin–orbit coupling.", "The remaining notes are on the crystal's structure and ground state.", "The gap of an oxide of Zn, Cd, In or tetravalent Sn in r²SCAN+rVV10 is often half the real one.", "With spin–orbit coupling a gap in r²SCAN+rVV10 is usually too narrow, so it needn't be nearer the real one than the gap without."], "caution": "Some of these results are doubtful; see the notes after them.", "values": {"electronic_permittivity": 5.45, "refractive_index": 2.33, "principal_refractive_indices": [2.082, 2.45, 2.45], "birefringence": 0.367, "reflectance_below_the_gap": 0.16, "electronic_polarisability_Å3_per_formula_unit": 14.4, "electronic_permittivity_tensor": [[6.0, 0, 0], [0, 6.0, 0], [0, 0, 4.34]], "born_charges_e": [{"site": "Ba", "mean": 2.82, "tensor": [[2.89, 0, 0], [0, 2.89, 0], [0, 0, 2.68]]}, {"site": "Zn", "mean": 1.99, "tensor": [[2.2, 0, 0], [0, 2.2, 0], [0, 0, 1.56]]}, {"site": "O", "mean": -2.67, "tensor": [[-2.58, 0, 0], [0, -2.58, 0], [0, 0, -2.86]]}, {"site": "Te", "mean": -2.13, "tensor": [[-2.51, 0, 0], [0, -2.51, 0], [0, 0, -1.37]]}]}, "structure": {"cell": {"a": 4.306, "c": 12.624}, "sites": [["Ba", "2b", "1/3", "2/3", 0], ["Zn", "2b", "1/3", "2/3", 0.3008], ["O", "2b", "1/3", "2/3", 0.4503], ["Te", "2a", 0, 0, 0.2207]], "relaxed_in": "r²SCAN+rVV10", "starting_structure": "a calculated one from the Open Quantum Materials Database"}, "ground_state": {"method": "r²SCAN+rVV10", "program": "dft", "energy_above_hull_meV_per_atom": 48, "magnetic_order": "none"}, "notes_on_the_results": {"notes": ["Those differ slightly, which adds to the error of any difference between the runs, and can by itself fail a check.", "The field's first k-mesh was too coarse, so HSE06's response is from a finer one.", "The remaining notes are on the crystal's structure and ground state.", "The crystal's relaxation began in space group Cmc2_1 with 8 atoms in the primitive cell, and ended within 0.03 Å of the higher symmetry of space group P6_3mc.", "Another structure of this formula, one from Alexandria in space group P6_3mc too but with its atoms arranged differently, lies 14 meV per atom below the crystal."]}, "run_times": {"this_property": ["HSE06 single point (8 atoms, 24 k-points): 15 s on 16 vCPUs (Intel Xeon).", "HSE06 DFPT permittivity and Born charges with their ground state (8 atoms, 24 k-points): 9.3 min on 16 vCPUs (Intel Xeon).", "r²SCAN DFPT permittivity and Born charges with their ground state (8 atoms, 24 k-points): 72 s on 4 vCPUs (Intel Xeon).", "r²SCAN DFPT permittivity and Born charges with their ground state (8 atoms, 96 k-points, 400-point k-mesh for the density and further k-points of its own for the field's response): 63 s on 16 vCPUs (Intel Xeon).", "HSE06 DFPT permittivity and Born charges with their ground state (8 atoms, 96 k-points, further k-points of its own for the field's response): 5.2 min on 32 vCPUs (Intel Xeon).", "Together these used 5.7 vCPU-hours."]}}